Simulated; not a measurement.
{"formula": "ScInS2", "space_group": "R-3m", "property": "self-trapping of a carrier as a small polaron", "of": {"carrier": "hole"}, "method": {"name": "r²SCAN supercell at one k-point, searched from several distortions in PBEsol, with the carrier's self-interaction avoided by taking its energy from an orbital of the distorted, neutral cell and its forces from a run with a twentieth of it", "program": "VASP 6.6.1, with our DFT code for the permittivities", "known_error": "In 34 cases in oxides and halides, of which only three were free holes, it agreed with measurement on whether a carrier traps itself."}, "notes": ["A starting distortion around a single atom was calculated for S and In, and for no other element."], "caution": "The crystal's structure or ground state is in some doubt; see the notes after the results.", "structure": {"cell": {"a": 3.753, "c": 22.289}, "sites": [["Sc", "3a", 0, 0, 0], ["In", "3b", 0, 0, 0.5], ["S", "6c", 0, 0, 0.2691]], "relaxed_in": "r²SCAN", "starting_structure": "a calculated one from the Alexandria database"}, "values": {"trapping_energy_eV": 0.0}, "ground_state": {"method": "r²SCAN", "program": "our DFT code", "energy_above_hull_meV_per_atom": 49, "magnetic_order": "none"}, "notes_on_the_results": {"notes": ["The supercell has 48 atoms, and its images lie 10.8 Å apart. In that cell, at one mean-value k-point, away from Γ, VASP relaxed four starting distortions with PBEsol, in which none bound the hole, and then the likeliest of them with r²SCAN. In r²SCAN, at that k-point, the undistorted cell's highest filled orbital is 68% on S, 23% on In and 9% on Sc, counting only what lies within spheres about the atoms.", "No self-trapped hole was found. From the likeliest starting structure it spread too far to count as localised in both functionals, even when the forces that it exerts on the atoms were artificially increased. So the trapping energy is given as 0. A large polaron, wider than the cell, isn't ruled out.", "The remaining notes are on the crystal's structure and ground state.", "Another structure of this formula, one built by analogy with a form of TlScS₂, in space group P6_3/mmc, lies 7 meV per atom below the crystal.", "At its size, the gap in r²SCAN is typically 20 to 40% too narrow, by our tests, and can be under half the real one."]}, "run_times": {"this_property": ["Our DFT code, r²SCAN single point, 2 runs (4 atoms): 4 s (100 k-points) and 4 s (400 k-points) on 4 vCPUs (Intel Xeon).", "Our DFT code, r²SCAN DFPT Γ-point phonons, permittivity and Born charges with their ground state (4 atoms, 196 k-points, further k-points of its own for the field's response): 45 s on 4 vCPUs (Intel Xeon).", "Our DFT code, r²SCAN DFPT Γ-point phonons with their ground state (4 atoms, 722 k-points): 26 s on 16 vCPUs (Intel Xeon)."]}}